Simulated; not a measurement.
{"formula": "SrAu2Si2", "space_group": "I4/mmm", "property": "orbital make-up of the electronic states", "method": {"name": "r²SCAN, with Löwdin's projections of the states", "program": "our DFT code", "known_error": "In our tests on 61 crystals, our DFT code and VASP agreed within 0.05 eV on a centre and 1 point on a share nine times in ten, but another choice of orbitals often changes a share by 10 to 60% of itself, and typically moves a centre by 0.1 eV, or by 0.3 for an early metal's d and 0.7 for a metal's p."}, "notes": ["Our DFT code projects the states on free atoms' orbitals, made orthogonal by Löwdin's method, and our own script averages over energy, so counts and shares are approximate.", "A shell's centre is the mean energy of the middle 80% of its filled states, over all its element's atoms, and its marks are the means around their 10% and 90% points. Its count includes its share of the bonds, so a formally empty shell has one too.", "Energies are from the Fermi level, and states are counted down to −12 eV, or −17 for Si 3p. A shell may have gaps between its marks, so its centre is a mean and needn't be a level. Weight in a distant band can pull a mark far out, and the centre too.", "Densities of states are of both spins, and are converged to about 5%, except beside narrow peaks and in dips. Those at the Fermi level are averaged over about 0.1 eV, so beside a steep edge they take in its tail.", "The rest of the states lies in shells that aren't named, such as most elements' outer s, or in no orbital, as between the atoms. Most metals' empty p shells aren't projected on, so their neighbours' counts and shares take in part of that weight.", "The empty d shell of Sr is projected on for the shares, and not for the counts.", "The d shell of Sr is wide enough to take in part of the neighbours' states, so its weight at the Fermi level can be too high.", "These states are calculated without spin–orbit coupling, which would split Au 5d.", "The remaining notes are on the crystal's structure and ground state.", "A crystal with this formula and space group has been made, but this one began from another, predicted structure, and needn't have the same arrangement of atoms."], "structure": {"cell": {"a": 4.437, "c": 10.481}, "sites": [["Sr", "2a", 0, 0, 0], ["Au", "4e", 0, 0, 0.3631], ["Si", "4d", 0, 0.5, 0.25]], "relaxed_in": "r²SCAN", "starting_structure": "a calculated one from the Alexandria database"}, "values": {"filled_shells": {"Au 5d": {"electrons_per_atom": 9.6, "centre_eV": -5.66, "lower_mark_eV": -7.0, "upper_mark_eV": -3.8}, "Si 3p": {"electrons_per_atom": 3.1, "centre_eV": -3.75, "lower_mark_eV": -7.7, "upper_mark_eV": -0.6}}, "states_at_the_fermi_level_per_eV_per_atom": 0.41, "mean_states_per_eV_per_atom_in_ranges_from_the_fermi_level": {"−1.5 to 0 eV": 0.39, "−0.3 to 0 eV": 0.4, "0 to 0.3 eV": 0.44, "0 to 1.5 eV": 0.32}, "shares_at_the_fermi_level_percent": {"Si 3p": 41, "Sr 4d": 19, "Au 5d": 12, "the rest": 28}, "states_at_the_fermi_level_per_eV_per_atom_of_its_element": {"Sr 4d": 0.4, "Au 5d": 0.12, "Si 3p": 0.42}}, "ground_state": {"method": "r²SCAN", "program": "our DFT code", "energy_above_hull_meV_per_atom": 108, "magnetic_order": "none"}, "notes_on_the_results": {"notes": ["Within 1.5 eV of the Fermi level the density of states, per eV and atom and averaged over about 0.1 eV, is highest (0.45) at +0.15 eV. Within 1.5 eV of the Fermi level it is lowest (0.22) at +1.40 eV.", "The remaining notes are on the crystal's structure and ground state.", "Another structure of this formula, a measured one (COD 7209413) in space group I4/mmm too but with its atoms arranged differently, lies 100 meV per atom below the crystal."]}, "run_times": {"this_property": ["Our DFT code, r²SCAN single point with density of states, 2 runs (5 atoms, 9×9×9 k-mesh, 16×16×16 k-mesh for the density of states): 23 to 25 s each on 4 vCPUs (AMD EPYC).", "Of these, the runs added for the analysis of the shells (methods run: r²SCAN) used 92 vCPU-seconds.", "Of these, the runs added for the analysis of the Fermi level (methods run: r²SCAN) used 1.7 vCPU-minutes.", "A calculation may also rest on runs that weren't added for it."]}}